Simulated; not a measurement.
{"formula": "Ti4ZnPN2", "space_group": "P-6m2", "property": "electric field gradients and quadrupole couplings", "method": {"name": "r²SCAN", "program": "dft", "known_error": "In our tests on 74 crystals, 83 quadrupole couplings of various elements lay typically 10% from the measured ones, and within 25% four times in five, though small ones can be far off."}, "notes": ["The gradients are for atoms at rest. Vzz is the tensor's principal value of largest size. A coupling is the size of eQVzz/h, for the isotope's tabulated quadrupole moment Q (Stone, IAEA, INDC(NDS)-0833, 2021). A site's number counts its element's sites in the structure's order."], "caution": "Some of these results are doubtful; see the notes after them.", "values": {"sites": {"Ti1": {"Vzz_1e21_V_per_m2": -0.39, "asymmetry": 0.0, "isotope": "49Ti", "quadrupole_coupling_size_MHz": 2.35, "highest_NQR_line_MHz": 0.504}, "Ti2": {"Vzz_1e21_V_per_m2": 1.77, "asymmetry": 0.0, "isotope": "49Ti", "quadrupole_coupling_size_MHz": 10.6, "highest_NQR_line_MHz": 2.26}, "Zn": {"Vzz_1e21_V_per_m2": -9.53, "asymmetry": 0.0, "isotope": "67Zn", "quadrupole_coupling_size_MHz": 28.1, "highest_NQR_line_MHz": 8.43}, "P": {"Vzz_1e21_V_per_m2": -2.82, "asymmetry": 0.0}, "N": {"Vzz_1e21_V_per_m2": 0.02}}}, "structure": {"cell": {"a": 3.077, "c": 12.289}, "sites": [["Ti", "2g", 0, 0, 0.36], ["Ti", "2h", "1/3", "2/3", 0.1772], ["Zn", "1a", 0, 0, 0], ["P", "1d", "1/3", "2/3", 0.5], ["N", "2i", "2/3", "1/3", 0.2642]], "relaxed_in": "r²SCAN", "starting_structure": "a calculated one from the Open Quantum Materials Database"}, "ground_state": {"method": "r²SCAN", "program": "dft", "energy_above_hull_meV_per_atom": 109, "magnetic_order": "none"}, "notes_on_the_results": {"notes": ["By Löwdin's projections, N's p orbital along the axis of Vzz holds 1.43 electrons, and the two across it 1.42 each on average. These counts move charge from anions to cations, so they compare only between sites with like neighbours, and to about 0.03 electron. In our tests an imbalance of under 0.2 electron followed the gradient poorly.", "At Ti1, Ti2, Zn and P, a coarser mesh of k-points may change the gradient by up to a quarter, or by 0.04 × 10²¹ V/m² where it is small.", "At N the asymmetry comes out as 0.00, with Vzz along c, and 14N's coupling and highest NQR line as 0.0084 and 0.0063 MHz. Only Vzz is given as a value, and it shows only that the gradient is near zero, since in a metal so small a one may be mostly the k-mesh's noise."]}, "run_times": {"this_property": ["r²SCAN single point with electric field gradients (8 atoms, 4,732 k-points): 14 s on 16 vCPUs (Intel Xeon).", "r²SCAN single point with electric field gradients (8 atoms, 2,646 k-points): 42 s on 4 vCPUs (Intel Xeon).", "r²SCAN single point (8 atoms, 1,024 k-points): 24 s on 4 vCPUs (Intel Xeon).", "Together these used 8.1 vCPU-minutes."]}}